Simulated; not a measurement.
{"formula": "GeSb4S7", "space_group": "P-3m1", "property": "Seebeck coefficient against doping and temperature", "of": {"carriers": "electrons"}, "method": {"name": "Boltzmann equation at a constant relaxation time, on r²SCAN's bands with spin–orbit coupling and without rVV10", "program": "The DFT code and BoltzTraP2 26.3.1", "known_error": "In our tests on 18 doped crystals with gaps under 1 eV in r²SCAN, it missed 76 measured coefficients by 24 μV/K in the median, and nine in ten by under 100."}, "notes": ["BoltzTraP2 interpolated the bands from 61 k-points that symmetry leaves distinct, and misses further points near the edges by about 15 meV.", "The undoped values hang on the gap, and the coefficient above all on the assumption that electrons and holes have the same relaxation time. At 300 K they hold only for a perfect crystal, since a real one's defects can outnumber so few carriers.", "Each mass is that of one parabolic band with as many electrons and the same conductivity or Seebeck coefficient. Those are of the electrons alone, and count the undoped crystal's own among them.", "While one sign of carrier conducts, the coefficient depends on how the relaxation time changes with energy, and not on its length. The second set of values has scattering in proportion to the density of states, which in doped crystals missed measurements by more, nearly always falling short, and sometimes had the wrong sign.", "Doping only moves the Fermi level in the static crystal's bands, which is crude at 10²¹ per cm³. Phonon drag and polarons are left out, and whether the crystal can be so doped or so heated isn't calculated.", "The remaining notes are on the crystal's structure and ground state.", "Without spin–orbit coupling, a narrow gap in r²SCAN+rVV10 of a compound of Sb, Te, Hg or Tl can be too wide as well as too narrow."], "caution": "Some of these results are doubtful; see the notes after them.", "structure": {"cell": {"a": 3.877, "c": 21.718}, "sites": [["Ge", "1a", 0, 0, 0], ["Sb", "2d", "1/3", "2/3", 0.1544], ["Sb", "2d", "1/3", "2/3", 0.4164], ["S", "1b", 0, 0, 0.5], ["S", "2c", 0, 0, 0.22], ["S", "2d", "1/3", "2/3", 0.6496], ["S", "2d", "1/3", "2/3", 0.9299]], "relaxed_in": "r²SCAN+rVV10", "starting_structure": "a calculated one from the Open Quantum Materials Database"}, "values": {"seebeck_coefficient_microvolt_per_K": null}, "ground_state": {"method": "r²SCAN+rVV10", "program": "dft", "energy_above_hull_meV_per_atom": 87, "magnetic_order": "none"}, "notes_on_the_results": {"notes": ["The interpolation misses further points near the edges by about 15 meV, which is more than our check allows. So the figures are only a guide, and aren't counted as this crystal's values.", "The undoped crystal's own electrons and holes change the coefficient by 10 μV/K or more up to 10¹⁸ per cm³ at 600 K and up to 10¹⁹ at 900 K, and the second set's often at heavier doping and lower temperature too. Those values hang on the gap, and on giving electrons and holes the same relaxation time. r²SCAN usually makes a gap too narrow.", "The bands have a gap of 0.50 eV, against a gap of 0.59 eV without spin–orbit coupling.", "Within 0.3 eV of their bottom, the conduction bands have minima at A (one valley) and at Γ (one valley, 0.09 eV higher). Valleys with a barrier of under 15 meV between them count as one.", "In so long a cell, one of the valleys that are listed at Γ and A may be only another's fold along c.", "A null Seebeck coefficient at one doping is where the Fermi level would lie over 0.5 eV beyond the gap, which wasn't calculated.", "The values without an axis are for grains of all orientations side by side. It can conduct under 5% as well along c as it does at best, so the coefficient there is of little use, and a few carriers of the other sign can set it.", "The highest power factor is sought among the dopings of 10¹⁷ to 10²¹ per cm³ that give the coefficient the carriers' own sign, and leave the Fermi level within 0.5 eV of the gap. At 300, 600 and 900 K it is still rising at one of those limits. At 300 and 600 K its coefficient is under 100 μV/K in size, so the carriers' own conduction of heat would leave a poor thermoelectric.", "The remaining notes are on the crystal's structure and ground state.", "Another structure of this formula, one built by analogy with a form of SnSb₄S₇, in space group P2_1/m, whose strongest bonds, judged by their lengths, form chains, lies 62 meV per atom below the crystal."]}, "run_times": {"this_property": ["r²SCAN single point, 2 runs (12 atoms): 6 s (36 k-points) and 13 s (200 k-points) on 4 vCPUs (AMD EPYC).", "r²SCAN single point with band energies (12 atoms, 144 k-points, bands at 60 k-points): 14 s on 16 vCPUs (AMD EPYC).", "r²SCAN single point with band energies (12 atoms, 144 k-points, bands at 3 k-points): 9 s on 4 vCPUs (AMD EPYC).", "r²SCAN+SOC single point with band energies (12 atoms, 144 k-points, bands at 28 k-points): 13 s on 16 vCPUs (AMD EPYC).", "r²SCAN+SOC single point with band energies, 2 runs (12 atoms, 144 k-points): 66 s (bands at 10 k-points) and 1.8 min (bands at 55 k-points) on 4 vCPUs (Intel Xeon).", "BoltzTraP2, band interpolation and Boltzmann transport (12 atoms, 11 bands, 61 irreducible k-points): 3 s on 4 vCPUs (AMD EPYC).", "BoltzTraP2, band interpolation and search for valleys (12 atoms, 11 bands, 61 irreducible k-points): 4 s on 4 vCPUs (AMD EPYC).", "Together these used 21 vCPU-minutes."]}}